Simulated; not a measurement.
{"formula": "Y3WB7", "space_group": "Cmcm", "property": "Seebeck coefficient against doping and temperature", "of": {"carriers": "holes"}, "method": {"name": "Boltzmann equation at a constant relaxation time, on HSE06's bands with spin–orbit coupling, as our own script fitted them to its levels and r²SCAN's", "program": "The DFT code and BoltzTraP2 26.3.1", "known_error": "In our tests on five undoped semimetals at 300 K, it had the wrong sign in two, and missed the measured coefficients by 8 to 79 μV/K, while it gave another, Fe₂VAl, a false gap of about 1 eV. In later tests with the DFT code on ScAs and WSi₂, whose bands overlap by over 1 eV, it had the right signs, and missed their small coefficients by up to 7 μV/K. Our only test on a doped crystal whose bands overlap by over 0.1 eV in r²SCAN was Cu₃SbSe₄, which is really a semiconductor, and there it missed measured coefficients by up to 370 μV/K. Our checks add no k-points between the lines that a note describes, so a value can occasionally be off by several times what they show, above all where many bands cross near an edge, as in a supercell."}, "notes": ["Each mass is that of one parabolic band with as many holes and the same conductivity or Seebeck coefficient. Those are of the holes alone, and count the undoped crystal's own among them.", "The values without an axis are for grains of all orientations side by side.", "While one sign of carrier conducts, the coefficient depends on how the relaxation time changes with energy, and not on its length. The second set of values has scattering in proportion to the density of states, which in doped crystals missed measurements by more, nearly always falling short, and sometimes had the wrong sign. Among undoped semimetals it had the measured sign in CoSi, NbP, NbAs, TaAs and ScAs, but on r²SCAN's bands not in Fe₂VAl.", "Doping only moves the Fermi level in the static crystal's bands, which is crude at 10²¹ per cm³. Phonon drag and polarons are left out, and whether the crystal can be so doped or so heated isn't calculated."], "caution": "Some of these results are doubtful; see the notes after them.", "structure": {"cell": {"a": 3.468, "b": 15.999, "c": 9.483}, "sites": [["Y", "4c", 0, 0.2436, 0.25], ["Y", "8f", 0, 0.1066, 0.5602], ["W", "4c", 0, 0.0536, 0.25], ["B", "4c", 0, 0.4563, 0.25], ["B", "8f", 0, 0.2724, 0.5337], ["B", "8f", 0, 0.3655, 0.6473], ["B", "8f", 0, 0.4802, 0.5924]], "relaxed_in": "r²SCAN", "starting_structure": "a measured one from the Crystallography Open Database"}, "values": {"net_doping_per_cm3": [1e+18, 1e+19, 1e+20, 1e+21], "seebeck_coefficient_microvolt_per_K": {"300 K": [-31, -30, -19, 44], "600 K": [-16, -15, -7, 50], "900 K": [-12, -11, -6, 35]}, "seebeck_coefficient_with_scattering_by_density_of_states_microvolt_per_K": {"300 K": [0, 0, 6, -1], "600 K": [-2, -2, 0, -1], "900 K": [-9, -8, -8, -7]}, "seebeck_coefficient_by_axis_microvolt_per_K": {"a": {"300 K": [-37, -36, -22, 47], "600 K": [-19, -18, -8, 57], "900 K": [-15, -14, -8, 43]}, "b": {"300 K": [-17, -17, -8, 31], "600 K": [-10, -9, -3, 30], "900 K": [-12, -12, -9, 14]}, "c": {"300 K": [-33, -32, -25, 52], "600 K": [-17, -16, -8, 53], "900 K": [-6, -6, -1, 38]}}, "conductivity_over_relaxation_time_1e18_per_ohm_m_s": {"300 K": [42, 41, 39, 69], "600 K": [52, 52, 52, 66], "900 K": [64, 63, 63, 69]}, "conductivity_over_relaxation_time_by_axis_1e18_per_ohm_m_s": {"a": {"300 K": [55, 55, 52, 100], "600 K": [74, 74, 73, 96], "900 K": [93, 93, 93, 100]}, "b": {"300 K": [34, 34, 33, 53], "600 K": [41, 41, 41, 49], "900 K": [47, 47, 47, 49]}, "c": {"300 K": [35, 35, 33, 53], "600 K": [43, 42, 42, 52], "900 K": [51, 51, 50, 56]}}, "undoped_seebeck_coefficient_microvolt_per_K": {"300 K": -31, "600 K": -16, "900 K": -12}, "undoped_seebeck_coefficient_with_scattering_by_density_of_states_microvolt_per_K": {"300 K": 0, "600 K": -2, "900 K": -9}, "undoped_seebeck_coefficient_by_axis_microvolt_per_K": {"a": {"300 K": -37, "600 K": -20, "900 K": -15}, "b": {"300 K": -17, "600 K": -10, "900 K": -12}, "c": {"300 K": -33, "600 K": -17, "900 K": -6}}, "undoped_conductivity_over_relaxation_time_1e18_per_ohm_m_s": {"300 K": 42, "600 K": 52, "900 K": 64}, "undoped_conductivity_over_relaxation_time_by_axis_1e18_per_ohm_m_s": {"a": {"300 K": 55, "600 K": 74, "900 K": 93}, "b": {"300 K": 34, "600 K": 41, "900 K": 47}, "c": {"300 K": 35, "600 K": 43, "900 K": 51}}, "undoped_carriers_of_each_sign_per_cm3": {"300 K": 2e+20, "600 K": 3.3e+20, "900 K": 5.2e+20}, "fermi_level_below_the_valence_band_top_eV": {"300 K": [0.13, 0.13, 0.14, 0.27], "600 K": [0.13, 0.14, 0.15, 0.25], "900 K": [0.13, 0.14, 0.14, 0.23]}, "conductivity_mass_in_electron_masses": {"300 K": [0.34, 0.34, 0.35, 0.41], "600 K": [0.39, 0.39, 0.4, 0.49], "900 K": [0.5, 0.5, 0.51, 0.61]}, "seebeck_mass_in_electron_masses": {"300 K": [1.2, 1.2, 1.3, 1.6], "600 K": [1.4, 1.4, 1.4, 1.5], "900 K": [1.4, 1.4, 1.4, 1.4]}, "highest_power_factor_over_relaxation_time_1e10_W_per_m_K2_s": {"300 K": 14, "600 K": 16, "900 K": 8.4}, "doping_at_that_power_factor_per_cm3": {"300 K": 9e+20, "600 K": 1e+21, "900 K": 1e+21}, "seebeck_coefficient_at_that_power_factor_microvolt_per_K": {"300 K": 48, "600 K": 50, "900 K": 35}, "overlap_of_these_bands_eV": 0.23}, "ground_state": {"method": "r²SCAN", "program": "dft", "energy_above_hull_meV_per_atom": 0, "magnetic_order": "none"}, "notes_on_the_results": {"notes": ["The bands are r²SCAN's, corrected by a fit to HSE06's own levels at 51 k-points. Near the edges the fit misses a point that is left out of it by about 12 meV, on average.", "The bands have an overlap of 0.23 eV. A narrow gap or an overlap can change much with the method, and these results with it. HSE06 was made self-consistent on a thin k-mesh, which can widen a narrow gap by about 0.05 eV.", "Within 0.3 eV of their top, the valence bands have maxima at a point near k = (0.04, 0.76, 0.19) (4 valleys), at a point near k = (0.17, 0.52, 0) (4 valleys, 0.10 eV lower), at a point near k = (0.23, 0.99, 0) (2 valleys, 0.16 eV lower), at the zone-boundary point k = (0, 1, 0) (one valley, 0.20 eV lower) and further off at other points. Here k is in the reciprocal axes of the conventional cell. Valleys with a barrier of under 15 meV between them count as one. Where two bands cross, the interpolation can make the crossing look like a valley.", "The sums count the calculated bands' states within 1.2 eV of the band edges, with BoltzTraP2's limit on the Fermi function's argument (fd._FD_XMAX) set to 60. For the second set, our script finds the mean squared velocity at each energy in bins of 0.005 meV, on up to eight randomly shifted k-meshes.", "BoltzTraP2 interpolated the bands from 2,441 k-points that symmetry leaves distinct, and misses further points near the edges by about 3 meV. The crystal's lattice planes lie up to 9.5 Å apart, so each k-point near a band edge was put on a line of 16 across the zone, at right angles to those planes. As a check, the sums were repeated with lines of half as many, and with a Fourier series that is smoother from one line to the next, and on a coarser mesh of the interpolated bands, each time with other random shifts. That changes the given tables of Seebeck coefficients and conductivities by 2% or less, with a coefficient's size taken as at least 86 μV/K and at most 500.", "If the real crystal has a gap, even HSE06 may leave it too narrow or closed, since the structure was relaxed without one, which can move the bonds that set it.", "The undoped crystal's own electrons and holes change the coefficient by 10 μV/K or more up to 10²⁰ per cm³ at 300 K, up to 10²¹ at 600 K and up to 10²¹ at 900 K, and the second set's often at heavier doping and lower temperature too. Those values, of which some even have their sign reversed, hang on the overlap, and on giving electrons and holes the same relaxation time.", "The undoped values hang on the overlap, and the coefficient above all on the assumption that electrons and holes have the same relaxation time.", "The highest power factor is sought among the dopings of 10¹⁷ to 10²¹ per cm³ that give the coefficient the carriers' own sign, and leave the Fermi level within 0.5 eV of the overlap. At 600 and 900 K it is still rising at one of those limits. At 300, 600 and 900 K its coefficient is under 100 μV/K in size, so the carriers' own conduction of heat would leave a poor thermoelectric."]}, "run_times": {"this_property": ["r²SCAN+SOC single point with band energies, 30 runs (22 atoms, 240 k-points): from 31 s (bands at 9 k-points) to 6.9 min (bands at 103 k-points) on 16 vCPUs, summing to 57 min.", "Gaussian-process model of a hybrid's correction to the bands, 4 runs: 2 to 3 s each on 4 vCPUs (AMD EPYC), summing to 10 s.", "HSE06+SOC single point with band energies, 3 runs (22 atoms, 20 k-points, light settings): from 2.7 min (bands at 12 k-points) to 4.3 min (bands at 18 k-points) on 16 vCPUs (AMD EPYC), summing to 10 min.", "BoltzTraP2, band interpolation and Boltzmann transport, 2 runs (22 atoms, 10 bands, 2,441 irreducible k-points): 2.0 min each on 16 vCPUs (AMD EPYC).", "BoltzTraP2, band interpolation and Boltzmann transport, 2 runs (22 atoms, 10 bands): 86 s (2,441 irreducible k-points) and 2.5 min (2,132 irreducible k-points) on 4 vCPUs (Intel Xeon).", "BoltzTraP2, band interpolation and search for valleys (22 atoms, 10 bands, 702 irreducible k-points): 40 s on 4 vCPUs (Intel Xeon).", "Together these used 19 vCPU-hours."]}}